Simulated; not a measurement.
{"formula": "SrCuNpSe4", "space_group": "P2_1/m", "property": "Mössbauer parameters", "of": {"nucleus": "237Np"}, "method": {"name": "r²SCAN", "program": "dft", "known_error": "In our tests its isomer shifts missed 6 measured ones by 6 mm/s on average, of a range of 92."}, "notes": ["The parameters are for atoms at rest. They are calculated with harder PAW data than usual. Velocities are for the γ ray of 59.54 keV. The coupling is eQVzz, for the ground level's tabulated quadrupole moment Q of +3886 mb (Stone, IAEA, INDC(NDS)-0833, 2021).", "The isomer shift is against NpAl₂, from the density at the nucleus by a straight line that is fitted to the measured shifts of 6 sites. So few sites, of which only one is in a metal, make the known error itself unsure. The one of Np(VI) was missed by 16 mm/s when it was left out of the fit. We haven't compared this nucleus's calculated couplings with measured ones.", "Spin–orbit coupling is left out, which can move the gradients at and beside Np. In our tests it moved some heavy elements' by next to nothing, and Bi's in Bi₂Se₃ by over half.", "The gradients are those of the magnetic state, whose order, uneven filling of the orbitals or slight distortion can give a site a gradient or an asymmetry that the structure's symmetry forbids.", "The remaining notes are on the crystal's structure and ground state.", "A partly filled 5f shell has several states in r²SCAN, and a calculation can end in one that is up to 0.1 eV per atom above the lowest, with another gap and another ranking of the magnetic orders.", "The ground state's moments on neptunium are the spins alone, without the orbital moments that spin–orbit coupling brings. The real moments on neptunium, and their order, may be quite different, or they may vanish.", "r²SCAN puts the filled 5f levels of neptunium too high and the empty ones too low, which can close a gap, and then makes its magnetic order unreliable.", "r²SCAN can give a metal moments that are too large, or that the real one lacks, and can choose the wrong order."], "caution": "The crystal's structure or ground state is in some doubt; see the notes after the results.", "values": {"sites": {"Np": {"isomer_shift_mm_per_s": 19, "quadrupole_coupling_mm_per_s": null}}}, "structure": {"cell": {"a": 7.213, "b": 5.771, "c": 8.681, "beta": 106.97}, "sites": [["Sr", "2e", 0.2325, 0.25, 0.435], ["Cu", "2e", 0.7538, 0.25, 0.814], ["Np", "2e", 0.2272, 0.25, 0.9348], ["Se", "2e", 0.9194, 0.25, 0.093], ["Se", "2e", 0.9354, 0.25, 0.6279], ["Se", "4f", 0.4848, 0.5101, 0.7658]], "relaxed_in": "r²SCAN", "starting_structure": "a calculated one from the Alexandria database"}, "ground_state": {"method": "r²SCAN", "program": "dft", "energy_above_hull_meV_per_atom": 21, "magnetic_order": "ferromagnetic", "kind_of_order_is_decided_in_this_method": false}, "notes_on_the_results": {"notes": ["At Np the calculation gives a quadrupole coupling eQVzz of −7.30 mm/s, from Vzz = −3.73 towards a neighbouring Se and η = 0.81 (a coarser mesh of k-points changes it by 0.88 mm/s), with Vzz in 10²¹ V/m².", "No quadrupole coupling is given as a value, since the f shell may be partly filled, and this calculation can't be relied on for which of its orbitals are filled.", "No hyperfine field is given, since at Np it usually comes mostly from the 5f electrons' orbital moment, which needs spin–orbit coupling.", "The remaining notes are on the crystal's structure and ground state.", "The magnetic order is undecided, since an order that lay near or below parallel spins in rougher runs has no final run on this structure.", "A distortion to a lower symmetry strains the crystal by up to 0.3% and shifts atoms by up to 0.03 Å, which is averaged out in the structure that is given."]}, "run_times": {"this_property": ["r²SCAN single point with electric field gradients, 2 runs (28 atoms, spin-polarised, 800 eV cutoff): 29 min (80 k-points) and 1.7 h (168 k-points) on 32 vCPUs (Intel Xeon)."]}}